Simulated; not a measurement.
{"film": "amorphous In–Zn oxide (In:Zn = 1:3)", "defect": "one H in an oxygen vacancy", "series": "Single H atoms in oxygen vacancies in amorphous In–Zn oxide (In:Zn = 1:3), from site to site", "method": "Plane-wave PAW DFT in our DFT code, at the one k-point (¼, ¼, ¼) and at the film's own fixed lattice. r²SCAN found the structures, with the middle of a smooth cutoff at 330 eV in the searches and then at 540 eV. HSE06, DD-PBE0 and HISS are single points at those structures, at 510 eV. DD-PBE0 has 1/ε∞ = 0.252 of exact exchange, by the film's calculated ε∞, and HISS is a double range-separated hybrid. An even number of electrons was relaxed without spin, and then tested for a lower magnetic state in r²SCAN, but in the hybrids only at saddles with a narrow gap. \"HSE06, relaxed\" is no single point, but has each structure converged again in HSE06. At each charge DFT relaxed starting structures about the site, and for a full shell that stayed there a learned potential proposed more. The lowest form at the site was taken, which needn't be the lowest in the cell. Where hops were searched, it then settled, step by step, into any lower minimum that it reaches with its electrons kept, either over less than 0.2 eV or, if that minimum is no hop away, by a way no higher than its lowest hop. Values are for the settled form unless they say otherwise. Only forms with the H on metal were searched, and a hydroxyl beside trapped electrons may lie lower. Further electrons count as the defect's if a metal within 4.2 Å of the H has a good share of them, so their trap may be a new bond beside it. Some starts at −1 moved metals or an O by 1 to 3 Å to make room for one, and how fast such a form arises is unknown. The learned potential followed up only the first round of those starts, and only where that gave a new or lower form. A formation energy has the Fermi level at the conduction edge, counts O from ½O₂ and H from ½H₂ at rest, and has Kumagai and Oba's correction for a charge's images. A level (q/q′) is the Fermi level at which those charges tie. Levels are counted from the same method's conduction edge in the perfect cell, with its atoms at rest, so a negative one is in the gap and a positive one in the band. That edge is at Γ, from a 2×2×2 mesh. Electrons that spread over more than a quarter of the atoms are the band's, and give no value. Atoms' shares and charges, lengths and harmonic wavenumbers are r²SCAN's. A free energy adds the ideal gas and three modes for each atom that comes or goes, and no other change in the film's vibrations or edges. To see whether the glass itself had relaxed, each full shell's form was undone, with any missing O put back in the best of up to 25 holes. A form one hop away wasn't, and may include such a gain. It's the end of one of the lowest few hops, and others may end lower. In, Ga and Zn count as bonded to O within 2.65, 2.35 and 2.5 Å, and to H within 2.45, 2.2 and 2.25. A bond to O is broken or made if it passes that by 0.15 Å on both sides. Coordinates are in Å from the O, the vacant site, the H or the middle of two H.", "film's_making": "The film is modelled by 7 cubic, periodic and stoichiometric cells of 153 atoms, with no surface and no hydrogen of their own. A learned potential cooled each from a melt, at 30 K/ps from 1,900 to 700 K, at no pressure. Most compositions were cooled more slowly, but those like this one then tend to crystallise. 3 more of this film's cells were dropped for beginning to crystallise. r²SCAN relaxed the cells to zero pressure, though a cube keeps a shear stress of about 1 GPa, and aged them: it put a vacancy (neutral, and +2) or a proton at each O, or a hydride beside each metal atom, relaxed, undid that and relaxed again, and kept any form that was over 0.04 eV lower with no O–O or metal–metal bond. A wider search can still find lower ones. A sputtered or ALD film isn't made so, and its structure may differ.", "known_errors": "At 34 sites r²SCAN's search was repeated with twice the effort and another seed. Of their 60 forms, 49 kept their energy within 0.05 eV. Seven came out lower, by up to 0.4 eV (about 30% of r²SCAN's gap), and four higher, by up to 0.75. Forms in five compositions were relaxed again in cells eight times as large, in r²SCAN at the lower cutoff and with no new search. Some bare vacancies then gave their electrons to the band, and fell by 0.4 to 1.5 eV (30% of r²SCAN's gap or more), so the small cell can hold forms that a film wouldn't. They were all three neutral ones whose filled level lay within 0.3 eV of the conduction edge, three of 13 from there to 0.7, and seven of nine at +1 within 0.6, but none of 13 deeper forms. With electrons kept at the defect, 39 levels moved by 0.05 eV (root mean square; 4% of that gap), and 81 formation energies by 0.06, but 20 others, in which more than five atoms move over 0.5 Å, by 0.18 (15%). At the same structures, 16 r²SCAN levels differed in VASP by 0.04 eV, and 40 formation energies by 0.07 (root mean squares; 3 and 5% of the gap). From each method's conduction edge, 29 levels lay on average 0.57 eV higher in r²SCAN than in the RPA with G₀W₀'s edge, and 0.40 higher in HSE06 (19 and 14% of G₀W₀'s gap). DD-PBE0's and HISS's differed from the RPA's by 2 and 5% of it (root mean squares), though their gaps are 17% wider. Those tests were made before starts that rearrange the film were added at −1. With about twice the starts, that form's energy then stayed within 0.05 eV at 11 of 16 sites, fell at two, by up to 0.7 eV (about half of r²SCAN's gap), and rose at three, by up to 0.5. In cells eight times as large, 20 forms with two electrons trapped beside one H were relaxed again too. Five of the nine whose filled level lay over r²SCAN's conduction edge or within 0.3 eV of it gave them to the band, but none of 11 deeper ones. With their electrons kept, their levels moved by 0.05 eV (root mean square; 3% of r²SCAN's gap). ", "lab_check": "We found no measured thermodynamic level or formation energy of this defect in an amorphous film, so those and their trends with composition are unchecked. In crystalline ZnO, r²SCAN makes H on an O site a shallow donor, as is observed. Five of hydrogen's harmonic wavenumbers in crystalline ZnO and In₂O₃ were 5.3% from measured ones in r²SCAN (root mean square, with the stretches' anharmonicity taken out), which just misses our bar of 5%. This defect's two were 8% low and 5% high. HSE06's gap of amorphous InGaZnO₄ is 21% under measured ones, and DD-PBE0's and HISS's are 8 to 9% over.", "cell": {"atoms": "In18 Zn54 O81", "side_Å": 12.36, "film's_density_g/cm³": 6.03}, "site": "cell 4, site 120 (In2Zn2), an O that was chosen at random, apart from its cell's others", "that_O_in_the_perfect_film": {"its_metals_(and_how_many_O_each_has)": "Zn at 1.99 Å (3 O), Zn at 2.02 Å (4 O), In at 2.13 Å (6 O), In at 2.30 Å (6 O)", "Bader_charge_e": -1.29, "electron's_potential_energy_over_the_mean_at_O_eV": -0.46, "atoms_within_3.5_Å_xyz": "O 0.00 0.00 0.00; Zn -0.96 1.71 0.33; Zn -0.78 -1.43 1.20; In -0.49 -0.36 -2.04; In 2.27 -0.15 -0.39; Zn 0.73 0.68 2.61; O 1.63 -0.09 -2.43; O 0.10 2.42 1.71; O 2.43 0.53 1.66; O 2.08 2.24 -0.66; O -2.69 -1.41 0.77; O -0.74 -2.54 -1.68; O -0.32 -0.86 3.02; O -2.64 -0.39 -1.69; O 2.25 -2.27 0.04; O -0.79 1.77 -2.75; O -2.63 2.18 -0.48; Zn -3.44 0.33 0.21; Zn 0.64 -3.36 -0.56; Zn 0.49 2.98 -1.72; Zn 2.10 2.52 1.21"}, "cell's_gap_eV": {"r²SCAN": 1.01, "HSE06": 2.14, "DD-PBE0": 2.85, "HISS": 3.04, "HSE06, relaxed": 2.18}, "calculated_static_permittivity_in_the_correction": 13.3, "charges": [{"charge": "+1", "starting_structures": "28", "hydrogen_is": "H on metal", "hydrogen": [{"nearest_O_Å": 2.617, "its_metals": "Zn at 1.76 Å (3 O), In at 1.91 Å (5 O)", "Bader_charge_e": -0.46}], "from_the_chosen_site_Å": 0.66, "film's_change": {"furthest_move": "Zn by 1.61 Å", "move_over_0.5_Å": "11 Zn, 2 In and 2 O", "bonds_broken": "2 In–O and 10 Zn–O", "bonds_made": "3 In–O and 11 Zn–O"}, "atoms_within_3.5_Å_xyz": "H 0.00 0.00 0.00; Zn -0.47 1.70 0.04; In -0.34 -0.93 -1.63; O 0.39 1.85 1.81; O 1.76 -0.66 -2.00; O -0.51 1.16 -2.47; Zn 0.83 0.14 2.73; In 2.77 -0.98 -0.20; Zn 1.55 1.36 -2.12; O -2.41 1.68 -0.34; Zn -2.95 -0.12 0.47; O -2.46 -0.98 -1.45; O 2.59 -0.06 1.68; O -2.24 -1.88 1.06; O 2.70 1.79 -0.49; O -0.49 -3.07 -1.29; Zn 2.35 1.95 1.41", "H's_wavenumbers_cm⁻¹": [1354, 930, 622], "formation_energy_eV": {"r²SCAN": 2.74, "HSE06": 2.68, "DD-PBE0": 3.01, "HISS": 3.23, "HSE06, relaxed": 2.7}, "of_which_the_images'_correction_in_r²SCAN_eV": 0.07, "to_add_for_a_free_energy_eV": {"note": "Those two gases can't be in equilibrium together. In H₂, water sets a far lower potential for O, which wasn't calculated."}}, {"charge": "0", "starting_structures": "12, of which 9 gave electrons to the conduction band", "hydrogen_is": "H on metal", "hydrogen": [{"nearest_O_Å": 2.519, "its_metals": "Zn at 1.62 Å (3 O), In at 1.97 Å (6 O)", "Bader_charge_e": -0.45}], "trapped_electrons": {"of_the_highest_filled_level": "Zn with 3 O has 19% (and gains 0.27 e), In with 4 O has 14% (and gains 0.32 e)", "closest_of_those_metals": "Zn–In at 3.13 Å, against 3.51 in the perfect film"}, "from_the_chosen_site_Å": 0.9, "film's_change": {"furthest_move": "O by 1.73 Å", "move_over_0.5_Å": "1 O", "bonds_broken": "1 In–O and 3 Zn–O", "bonds_made": "1 In–O and 3 Zn–O"}, "trapped_electrons'_Kohn–Sham_level_eV": {"r²SCAN": 0.12, "HSE06": -0.35, "DD-PBE0": -1.01, "HISS": -0.81, "HSE06, relaxed": -0.37}, "formation_energy_eV": {"r²SCAN": 5.16, "HSE06": 5.11, "DD-PBE0": 5.13, "HISS": 5.58, "HSE06, relaxed": 5.1}}, {"charge": "−1", "starting_structures": "124, of which 68 gave electrons to the conduction band, 5 trapped their charge elsewhere in the film and 3 went to another place or bonding", "hydrogen_is": "H on metal", "hydrogen": [{"nearest_O_Å": 2.31, "its_metals": "Zn at 1.61 Å (3 O), In at 2.13 Å (5 O), In at 2.34 Å (6 O)", "Bader_charge_e": -0.46}], "trapped_electrons": {"of_the_highest_filled_level": "Zn with 3 O has 19% (and gains 0.55 e), Zn with 3 O has 17% (and gains 0.43 e), Zn with 3 O has 7% (and gains 0.16 e)", "closest_of_those_metals": "Zn–Zn at 2.49 Å, against 3.13 in the perfect film"}, "from_the_chosen_site_Å": 0.97, "film's_change": {"furthest_move": "O by 1.92 Å", "move_over_0.5_Å": "1 O and 2 Zn", "bonds_broken": "3 Zn–O", "bonds_made": "1 In–O and 1 Zn–O"}, "atoms_within_3.5_Å_xyz": "H 0.00 0.00 0.00; Zn -0.97 -0.59 1.14; In 1.97 0.62 -0.50; O 0.20 2.15 -0.82; In -0.67 0.69 -2.14; O 2.06 -1.46 -0.09; Zn 0.37 -2.44 -0.68; O -0.96 -1.57 -1.82; O -0.64 -2.58 1.00; O -0.54 0.08 2.91; O -2.86 -0.47 0.69; O 2.13 1.52 1.45; Zn 0.49 1.66 2.49; O 1.49 0.73 -2.60; Zn -1.20 2.97 0.22; O -2.79 0.58 -1.75", "H's_wavenumbers_cm⁻¹": [1622, 751, 666], "trapped_electrons'_Kohn–Sham_level_eV": {"r²SCAN": -0.28, "HSE06": -0.92, "DD-PBE0": -1.59, "HISS": -1.47, "HSE06, relaxed": -0.89}, "formation_energy_eV": {"r²SCAN": 5.09, "HSE06": 4.77, "DD-PBE0": 4.47, "HISS": 4.83, "HSE06, relaxed": 4.74}, "of_which_the_images'_correction_in_r²SCAN_eV": 0.09, "to_add_for_a_free_energy_eV": {"note": "Those two gases can't be in equilibrium together. In H₂, water sets a far lower potential for O, which wasn't calculated."}}], "level_(+1/−1)_from_the_conduction_edge_eV": {"r²SCAN": 1.18, "HSE06": 1.04, "DD-PBE0": 0.73, "HISS": 0.8, "HSE06, relaxed": 1.02}, "stable_charge_at_the_conduction_edge,_before_any_hop": {"r²SCAN": "+1", "HSE06": "+1", "DD-PBE0": "+1", "HISS": "+1", "HSE06, relaxed": "+1"}, "those_methods_agree_on_it": true, "formation_energy_of_this_site's_vacancy_with_no_H,_before_any_settling_elsewhere,_by_charge_eV": {"+2": {"r²SCAN": 2.94, "HSE06": 3.07, "DD-PBE0": 3.72, "HISS": 4.05, "HSE06, relaxed": 3.08}, "0": {"r²SCAN": 3.61, "HSE06": 3.34, "DD-PBE0": 3.37, "HISS": 3.8, "HSE06, relaxed": 3.33}}, "energy_of_filling_it_from_H₂,_for_each_H,_with_electrons_at_the_conduction_edge_eV": {"from charge 0 to +1": {"r²SCAN": -0.86, "HSE06": -0.65, "DD-PBE0": -0.37, "HISS": -0.57, "HSE06, relaxed": -0.63}, "from charge +2 to +1": {"r²SCAN": -0.19, "HSE06": -0.39, "DD-PBE0": -0.71, "HISS": -0.82, "HSE06, relaxed": -0.38}}, "notes": ["At charge +1, the film doesn't go back once the defect is undone, but in r²SCAN stays 0.25 eV over where it began.", "At charge 0, in r²SCAN, HSE06 and relaxed HSE06, the highest filled level lies over the conduction edge or within 0.6 eV of it, so in a larger cell the band may take its electrons.", "At charge 0, the program warns of unconfirmed_state in relaxed HSE06.", "At charge −1, in r²SCAN, the highest filled level lies over the conduction edge or within 0.3 eV of it, so in a larger cell the band may take its electrons.", "At charge −1, a start whose charge was trapped further off, and so doesn't count as this defect's, lay 0.2 eV lower in the search.", "At charge −1, a start in which the vacancy or its H went to another place or bonding lay 0.5 eV lower in the search."], "note_on_the_runs": "A run of rough relaxations has up to four, with the time of all and the steps of the longest.", "run_times": ["rough r²SCAN relaxations of a search, in our DFT code, 13 runs (153 atoms): 63 to 360 s each on 8 vCPUs (AMD EPYC, Intel Xeon).", "relaxations with a learned potential, and not DFT, 2 runs (153 atoms): 3 to 6 s each on one shared H100.", "rough r²SCAN relaxations of a search, in our DFT code, 59 runs (153 atoms): 75 to 1,276 s each on 4 vCPUs (AMD EPYC, AMD EPYC 9755, Intel Xeon).", "r²SCAN relaxation and single point, in our DFT code, 5 runs (153 atoms): 202 to 428 s each on 8 vCPUs (AMD EPYC, AMD EPYC 9755, Intel Xeon).", "single points in HSE06, DD-PBE0, HISS, with the search for lower states, in our DFT code, 4 runs (153 atoms): 36 to 168 s each on one H100.", "HSE06 relaxation and single point, in our DFT code, 4 runs (153 atoms): 20 to 77 s each on one H100.", "r²SCAN force constants by finite differences, in our DFT code, 3 runs (153 atoms): 186 to 237 s each on 8 vCPUs (AMD EPYC, AMD EPYC 9755).", "the molecule O₂ in each method, in our DFT code (2 atoms): 72 s on one H200.", "the molecule H₂ in each method, in our DFT code (2 atoms): 55 s on one H200.", "rough r²SCAN relaxations of a search, in our DFT code (153 atoms): 7 s on one H200.", "r²SCAN relaxation and single point, in our DFT code (153 atoms): 16 s on one H200.", "single points in HSE06, DD-PBE0, HISS, with the search for lower states, in our DFT code (153 atoms): 40 s on one H200.", "HSE06 relaxation and single point, in our DFT code (153 atoms): 24 s on one H200.", "single points in r²SCAN, HSE06, DD-PBE0, HISS, with the search for lower states, in our DFT code (153 atoms): 109 s on one H200.", "single points in HSE06, with the search for lower states, in our DFT code (153 atoms): 31 s on one H200."]}